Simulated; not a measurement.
{"formula": "Mg2CoCr3S8", "space_group": "R-3m", "property": "lattice thermal conductivity", "of": {"temperature_K": 600}, "method": {"name": "the phonons' Boltzmann equation with three-phonon, four-phonon and isotope scattering but none by spins, and wave-like tunnelling between branches, on forces from r²SCAN", "program": "The DFT code, phono3py 4.13 and FourPhonon 1.3, with our own scripts for the force constants", "known_error": "In our test of r²SCAN near 300 K on 44 crystals that are bonded in three dimensions, it lay typically 13% above single crystals' measured values and 50% above polycrystals', and one in ten was off by a factor of 2. None of those was a metal or a magnet, or held hydrogen."}, "notes": ["The crystal is taken as perfectly ordered, and any mixing of its elements on one kind of site, as in a solid solution, would usually lower the conductivity, and greatly if their masses differ widely.", "The conductivity is a mean over directions, for the perfect lattice as it is at 0 K, whether or not that survives to this temperature.", "The force constants were fitted to the forces in 46 randomly displaced supercells, with Born charges found by perturbation theory with PBEsol+U, on the crystal as relaxed in that, with a U of 3.32 eV on Co and 2.8 eV on Cr.", "The forces are those of the antiferromagnetic state that was calculated, at 0 K. Heat that the spins carry is left out, and so is their scattering of phonons. That scattering would lower the lattice's part, above all where the spins are disordered. In our test at 300 K, MnF₂, MnO and MnTe, and NiO and Fe₂O₃ with a U, came out at 0.7 to 1.4 times their measured conductivities, but Cr₂O₃ at 3.4 times.", "The strongest bonds set the cubic forces' share, which says little of a loosely held atom.", "The carriers' medians are weighted by the heat that each mode carries, and that of the free path needn't be the product of the other two. These medians follow whichever modes still carry the heat, so more scattering can raise them.", "Branches are counted from the lowest at each wavevector.", "The phonons' mesh has 729 wavevectors, and a listed mode's share of the heat is that of all its equivalent wavevectors together. The modes nearest Γ also stand for the longer waves that the mesh misses, so their shares, and those of the lowest frequencies, depend on the mesh.", "Tunnelling between branches is in the conductivity, and is left out of the shares of the heat and of the medians.", "An element's sites are numbered in the order in which the structure lists them.", "The heat capacity and the diffusivity too are the vibrations' alone.", "Wavevectors q are in the reciprocal axes of the conventional cell.", "The remaining notes are on the crystal's structure and ground state.", "r²SCAN can choose the wrong magnetic order, or give one to a crystal that really has none."], "caution": "The crystal's structure or ground state is in some doubt; see the notes after the results.", "structure": {"cell": {"a": 7.137, "c": 17.413}, "sites": [["Mg", "6c", 0, 0, 0.3748], ["Co", "3a", 0, 0, 0], ["Cr", "9d", 0.5, 0, 0.5], ["S", "6c", 0, 0, 0.2374], ["S", "18h", 0.146, 0.854, 0.0841]], "relaxed_in": "r²SCAN", "starting_structure": "a calculated one from the Materials Project"}, "values": {"conductivity_W_per_m_K": 9.2, "conductivity_by_axis_W_per_m_K": {"a": 9.2, "b": 9.2, "c": 9.4}, "isotopically_pure_conductivity_W_per_m_K": 9.3, "conductivity_in_100_nm_grains_W_per_m_K": 5.4, "conductivity_by_axis_within_one_100_nm_grain_W_per_m_K": {"a": 5.4, "b": 5.4, "c": 5.6}, "frequency_below_which_heat_is_carried_in_100_nm_grains_cm-1": {"50%": 87, "90%": 210}, "percent_of_heat_by_the_lowest_three_branches_in_100_nm_grains": 67, "lattice_thermal_diffusivity_mm2_per_s": 4.2, "isochoric_heat_capacity_MJ_per_m3_K": 2.18, "heat_carriers": {"median_free_path_nm": 60, "median_speed_km_per_s": 3.4, "median_lifetime_ps": 14, "percent_of_heat_capacity_that_carries_half_the_heat": 0.87}, "frequency_below_which_heat_is_carried_cm-1": {"50%": 65, "90%": 170}, "percent_of_heat_by_frequency_cm-1": {"0 to 25": 8, "25 to 50": 26, "50 to 75": 22, "75 to 100": 19, "100 to 125": 5, "125 to 150": 6, "150 to 175": 4, "175 to 200": 3, "200 to 225": 1, "225 to 250": 2, "over 250": 3}, "percent_of_heat_by_branch": {"1": 22, "2": 33, "3": 25, "4": 1, "5": 3, "6": 4, "7 to 42": 13}, "modes_that_carry_the_most_heat": [{"branch": 3, "at": "q = (1/9, 0, 0)", "equivalent_wavevectors": 6, "frequency_cm-1": 40, "speed_km_per_s": 6.6, "lifetime_ps": 60, "percent_of_heat": 6.6}, {"branch": 2, "at": "q = (1/9, 0, 0)", "equivalent_wavevectors": 6, "frequency_cm-1": 21, "speed_km_per_s": 3.5, "lifetime_ps": 120, "percent_of_heat": 3.8}, {"branch": 2, "at": "q = (1/9, 0, 1/3)", "equivalent_wavevectors": 6, "frequency_cm-1": 33, "speed_km_per_s": 3.9, "lifetime_ps": 70, "percent_of_heat": 2.5}, {"branch": 1, "at": "q = (0, 1/9, 1/3)", "equivalent_wavevectors": 6, "frequency_cm-1": 32, "speed_km_per_s": 3.9, "lifetime_ps": 68, "percent_of_heat": 2.4}, {"branch": 3, "at": "q = (1/9, 0, 1/3)", "equivalent_wavevectors": 6, "frequency_cm-1": 57, "speed_km_per_s": 6.2, "lifetime_ps": 26, "percent_of_heat": 2.4}, {"branch": 3, "at": "q = (0, 0, 1/3)", "equivalent_wavevectors": 2, "frequency_cm-1": 43, "speed_km_per_s": 6.7, "lifetime_ps": 51, "percent_of_heat": 2.4}, {"branch": 1, "at": "q = (1/9, 0, 0)", "equivalent_wavevectors": 6, "frequency_cm-1": 18, "speed_km_per_s": 3.2, "lifetime_ps": 82, "percent_of_heat": 2.1}, {"branch": 3, "at": "q = (0, 1/9, 1/3)", "equivalent_wavevectors": 6, "frequency_cm-1": 53, "speed_km_per_s": 6.0, "lifetime_ps": 24, "percent_of_heat": 2.1}], "heat_capacity_weighted_anharmonic_linewidth_percent_of_frequency": 1.1, "cubic_forces_at_classical_thermal_displacements_percent_of_harmonic": 22, "four_phonon_percent_of_heat_carrying_phonons_scattering": 8, "tunnelling_percent_of_conductivity": 3}, "ground_state": {"method": "r²SCAN", "program": "dft", "energy_above_hull_meV_per_atom": 37, "magnetic_order": "antiferromagnetic"}, "notes_on_the_results": {"notes": ["The conductivity would be 10% higher without four-phonon scattering, and 1% lower in the relaxation-time approximation.", "Our own correction for the longest sound waves, which phono3py's mesh samples poorly, gives 12% of the conductivity.", "The grains' walls are taken to scatter every phonon. The conductivity in grains includes 0.30 W/(m K) of tunnelling, which was calculated again with the walls' scattering added to the modes' widths. The values by axis within one grain include tunnelling.", "Tunnelling isn't calculated again for the mean values without four-phonon scattering and with one isotope of each element, but is held at 0.30 W/(m K).", "By the fitted force constants, the lowest optical mode at Γ is 132 cm⁻¹, moving the atoms mostly perpendicular to c, with 56% of its kinetic energy on Cr and 44% on S (44% on S2); and the lowest mode of the waves that double the cell, at q = (1/2, 0, 1/2), is 69 cm⁻¹, moving the atoms mostly perpendicular to c, with 51% of its kinetic energy on S (36% on S2 and 15% on S1), 31% on Cr and 12% on Co. A mode can be low because its atoms are heavy, so these shares needn't show which atom is held most loosely.", "A separate calculation of its harmonic spectrum, by frozen waves, found no imaginary mode at its own wavevectors.", "The remaining notes are on the crystal's structure and ground state.", "Without a U, the gap in r²SCAN of a compound with moments on an open d shell can be several times too narrow."]}, "run_times": {"this_property": ["Drawing of randomly displaced supercells: 2 s on 4 vCPUs (AMD EPYC).", "r²SCAN single point, 50 runs (spin-polarised): from 56 s (84 atoms, 6 k-points) to 11 min (112 atoms, 6 k-points) on 16 vCPUs, summing to 3.8 h.", "PBEsol+U single point (28 atoms, 25 k-points, spin-polarised): 22 s on 4 vCPUs (Intel Xeon).", "PBEsol+U single point (28 atoms, 108 k-points, spin-polarised): 25 s on 16 vCPUs (Intel Xeon).", "PBEsol+U relaxation (28 atoms, 25 k-points, spin-polarised, 5 steps): 9 s on 16 vCPUs (AMD EPYC).", "PBEsol+U single point with band energies, 4 runs (28 atoms, 108 k-points, spin-polarised): from 9 s (bands at 11 k-points) to 50 s (bands at 22 k-points) on 16 vCPUs, summing to 2.3 min.", "PBEsol+U DFPT permittivity and Born charges with their ground state (28 atoms, 49 k-points, further k-points of its own for the field's response, spin-polarised): 4.7 min on 16 vCPUs (Intel Xeon).", "phono3py and FourPhonon, phonon Boltzmann transport with three-phonon scattering and randomly sampled four-phonon processes, after a fit of force constants to given forces (14 atoms, 729 three-phonon q-points): 4.5 min on 16 vCPUs (Intel Xeon).", "Together these used 65 vCPU-hours."]}}